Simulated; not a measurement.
{"formula": "Pd(BF4)F", "space_group": "P4/n", "property": "effective masses", "method": {"name": "r²SCAN without spin–orbit coupling or phonons, as the bare bands' conductivity masses, averaged over each edge's carriers at 300 K", "program": "The DFT code and BoltzTraP2 26.3.1", "known_error": "We have no test on magnets or on bands as narrow as its electrons', whose masses depend strongly on the functional, and whose real carriers often hop as small polarons."}, "notes": ["A carrier's mass is the harmonic mean over directions.", "The distance to the next band is the least at one k-point, among the states within 0.1 eV of the edge.", "The masses are averaged over magnetic domains.", "The moments are held in their order, which a real crystal may have lost at 300 K. Another order, even of nearly the same energy, can halve or double a heavy mass.", "Values are capped at 50 mₑ. A heavier mass is only rough, and the interpolation's noise can make it far too light.", "The remaining notes are on the crystal's structure and ground state.", "r²SCAN can choose the wrong magnetic order, or give one to a crystal that really has none."], "caution": "Some of these results are doubtful; see the notes after them.", "structure": {"origin_choice": 2, "cell": {"a": 6.504, "c": 4.145}, "sites": [["Pd", "2c", 0.25, 0.25, 0.183], ["B", "2a", 0.25, 0.75, 0], ["F", "2c", 0.25, 0.25, 0.6833], ["F", "8g", 0.0876, 0.6827, 0.8041]], "relaxed_in": "r²SCAN", "starting_structure": "a calculated one, made by putting other elements into a structure from the Materials Project or the Crystallography Open Database and relaxing it with the learned potential PET-OMat"}, "values": {"electron_mass_mₑ": "over 50", "electron_masses_by_direction_mₑ": {"in the ab plane": "over 50", "along c": "over 50"}, "electron_density_of_states_mass_mₑ": 39, "effective_density_of_conduction_states_at_300_K_per_cm3": 6e+21, "distance_to_the_next_conduction_band_of_its_spin_eV": 0.0, "hole_mass_mₑ": 1.1, "hole_masses_by_direction_mₑ": {"in the ab plane": "over 50", "along c": 0.38}, "hole_density_of_states_mass_mₑ": 11, "effective_density_of_valence_states_at_300_K_per_cm3": 8.9e+20, "distance_to_the_next_valence_band_of_its_spin_eV": 0.0}, "ground_state": {"method": "r²SCAN", "program": "dft", "energy_above_hull_meV_per_atom": 0, "magnetic_order": "antiferromagnetic"}, "notes_on_the_results": {"notes": ["Electrons: 170 mₑ in the ab plane and 1200 along c, with a harmonic mean of 230. Their density-of-states mass, with all bands and valleys, is 38.6 mₑ. At the edge's own wavevector, the next band of its spin lies 0.03 eV higher. Among the states within 0.1 eV of the edge, that vertical distance falls to zero.", "Holes: 260 mₑ in the ab plane and 0.38 along c, with a harmonic mean of 1.12. Their density-of-states mass, with all bands and valleys, is 10.8 mₑ. At the edge's own wavevector, the next band of its spin lies 0.02 eV lower. Among the states within 0.1 eV of the edge, that vertical distance falls to zero.", "The gap of these bands, 1.53 eV, is well under HSE06's, 3.35, so their edges may be other states than the real ones, or have other shapes.", "The magnetic cell is twice as large as the crystal's primitive cell. That folds the bands, so the next band can be the same one, brought from another wavevector.", "The remaining notes are on the crystal's structure and ground state.", "Without a U, the gap in r²SCAN of a compound with moments on an open d shell can be several times too narrow."]}, "run_times": {"this_property": ["r²SCAN single point with band energies, 6 runs (28 atoms, 108 k-points, spin-polarised): from 18 s (bands at 1 k-point) to 64 s (bands at 320 k-points) on 16 vCPUs (AMD EPYC), summing to 4.6 min.", "BoltzTraP2, band interpolation and Boltzmann transport (28 atoms, 16 bands, 584 irreducible k-points): 8 s on 4 vCPUs (Intel Xeon).", "Together these used 74 vCPU-minutes."]}}